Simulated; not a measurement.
{"formula": "K2NaNiF6", "space_group": "I4/mmm", "property": "surface energy and band edges", "of": {"face": "(1 0 0)", "termination": "2 F, with K2NaNiF2 at 1.36 Å beneath it as cut"}, "method": {"name": "r²SCAN+U (U = 2.4 eV on Ni) on a slab, with HSE06 for the band edges that are marked so", "program": "dft", "known_error": "Magnets with a gap are untested, and on ten faces of other crystals ionisation energies were on average 0.8 eV too low in r²SCAN and 0.4 eV off in HSE06, and up to 1.7 and 1.1 too low. No slab in those tests had a U."}, "notes": ["The slab was started in the crystal's magnetic order, and no other was tried at the face.", "The band edges are the crystal's own, and leave out the face's states in the gap.", "The moments are sizes, for each element's outermost atoms, however deep those lie. Each is within a sphere whose radius is about 0.4 of its atom's shortest bond, so a change in that bond at the face changes the value by that alone.", "The cut breaks 25.8 K–F (2.87 to 2.92 Å) and 8.6 Na–F (2.21 Å) bonds per nm², for the two new faces together.", "The slab is bare and stoichiometric. A learned potential (PET-OMat) chose its cut and starting positions, from which r²SCAN+U relaxed it, with its middle held. A reconstruction may have been missed.", "The remaining notes are on the crystal's structure and ground state.", "In our tests on five chlorides and bromides, the gap in r²SCAN with a U was up to 1.5 eV too narrow. We have tested no fluoride, whose gap may be several eV too narrow.", "r²SCAN+U can choose the wrong magnetic order, or give one to a crystal that really has none.", "With a U, an order of the d orbitals can distort a crystal far more than it really does."], "caution": "Some of these results are doubtful; see the notes after them.", "values": {"surface_energy_J_per_m2": 0.55, "ionisation_energy_eV": 7.36, "electron_affinity_eV": 6.36, "ionisation_energy_hse06_eV": 8.45, "electron_affinity_hse06_eV": 5.63, "gap_at_face_eV": 0.47, "filled_surface_states_above_valence_top_eV": 0.53, "tensile_surface_stress_averaged_over_directions_N_per_m": -0.6, "outer_atoms_move_out_from_slab_middle_A": {"F": -0.22}, "moment_within_spheres_of_topmost_atoms_μB": {"Ni": 0.91}, "their_moment_within_spheres_in_the_crystal_μB": {"Ni": 0.89}}, "structure": {"cell": {"a": 5.828, "c": 7.991}, "sites": [["K", "4d", 0, 0.5, 0.25], ["Na", "2a", 0, 0, 0], ["Ni", "2b", 0, 0, 0.5], ["F", "4e", 0, 0, 0.2771], ["F", "8h", 0.2675, 0.2675, 0]], "relaxed_in": "r²SCAN+U (U = 2.4 eV on Ni)", "starting_structure": "a calculated one from the Materials Project", "slab": {"atoms": 60, "thickness_A": 17.5, "surface_cell": {"a": 5.83, "b": 7.99, "gamma": 90.0}}}, "ground_state": {"method": "r²SCAN+U", "program": "dft", "energy_above_hull_meV_per_atom": 0, "magnetic_order": "ferromagnetic", "kind_of_order_is_decided_in_this_method": false}, "notes_on_the_results": {"notes": ["In HSE06 the crystal and the slab may have their open shells in different states, so its band edges are less sure.", "In the slab's middle, the orbitals that have a U started from the crystal's own filling. Near its faces they went on from a thinner slab's, which had started from that too. The free atoms were slightly shaken. Some or all of the outer Ni ions ended in another filling than the crystal's. The outer ions' other fillings weren't searched, and one may lie lower.", "The remaining notes are on the crystal's structure and ground state.", "The crystal's relaxation began in space group Fm-3m with 10 atoms in the primitive cell, and didn't keep that symmetry.", "The magnetic order is undecided, since the lowest states are too close to rank with confidence.", "The gap depends on the order: in r²SCAN+U and on the same k-points, another state, with opposed spins and no net moment, has a gap that is 0.23 eV wider."]}, "run_times": {"this_property": ["The learned potential PET-OMat, first guess at the structure, which DFT may not use (10 atoms): 9 s on 4 vCPUs (Intel Xeon).", "The learned potential PET-OMat, screening and relaxations of candidate slabs, 3 runs (at most 96 atoms): from 2.4 min (1 face) to 4.6 min (12 faces) on 16 vCPUs, summing to 10 min.", "r²SCAN+U single point, 14 runs (spin-polarised): from 17 s (30 atoms, 9 k-points, cell with vacuum) to 3.6 min (100 atoms, 15 k-points, cell with vacuum) on 16 vCPUs, summing to 16 min.", "r²SCAN+U single point, 2 runs (10 atoms, spin-polarised): 15 s (240 k-points) and 20 s (225 k-points) on 4 vCPUs (AMD EPYC).", "r²SCAN+U relaxation in a fixed cell, 11 runs (spin-polarised): from 29 s (10 atoms, 240 k-points, 5 steps) to 6.8 min (100 atoms, 12 k-points, cell with vacuum, 7 steps) on 16 vCPUs, summing to 29 min.", "r²SCAN+U single point with band energies, 4 runs (spin-polarised, cell with vacuum): from 2.5 min (50 atoms, 25 k-points, bands at 38 k-points) to 6.5 min (100 atoms, 15 k-points, bands at 22 k-points) on 16 vCPUs (AMD EPYC), summing to 16 min.", "r²SCAN+U single point with band energies, 2 runs (10 atoms, bands at 1 k-point, spin-polarised): 8 s (75 k-points) and 10 s (5×5×5 k-mesh) on 4 vCPUs (AMD EPYC).", "HSE06 single point with band energies (10 atoms, 75 k-points, bands at 1 k-point, spin-polarised): 16 s on 16 vCPUs (AMD EPYC).", "HSE06 single point, 3 runs (9 k-points, spin-polarised, cell with vacuum): from 23 min (30 atoms) to 70 min (40 atoms) on 16 vCPUs (AMD EPYC), summing to 2.2 h.", "HSE06 single point, unfinished (60 atoms, 6 k-points, spin-polarised, cell with vacuum): 5.0 h on 16 vCPUs (AMD EPYC).", "Together these used 135 vCPU-hours.", "These runs were for 4 cuts of its faces together."]}}